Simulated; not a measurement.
{"series": "A molecule breaks one of a surface atom's bonds (the etchant: HF; the surface: amorphous Si₃N₄ with 4.3 NH₂ and 4.3 NH per nm²; the site: 2; the bond: to *NH (a back bond); the atom's end groups: (NH₂); the atom's bonds to the solid: 3)", "what_changes": "the proton's relay", "about": "These values are gathered from the members' own records, and the series may have further members that aren't given here. A pair of members is compared in the methods that have both. The methods disagree on it if two put it in opposite orders, each by more than any stated margin, and it's otherwise too close to tell if one is within that margin. Signs are counted likewise. A percentage is null where the mean size is within the margin. Agreement between methods doesn't show that they're right.", "quantities": [{"quantity": "the barrier from the lowest earlier minimum on the surface to the saddle, in eV"}, {"quantity": "the largest rise on the whole way from the reactants to the products, any desorption included, in eV"}, {"quantity": "the saddle's energy from the gas, in eV"}, {"quantity": "the adsorption energy, in eV", "methods_and_checks": ["Plane-wave PAW DFT on slabs in VASP 6.6.1, with no zero-point terms. A learned potential proposed the structures, r²SCAN+rVV10 converged them, and any other method is a single point on those. Where 17 saddles from the same search were set against experiments, mostly for small molecules on silicon and metals, r²SCAN+rVV10's energy from the gas was off by 0.38 eV on average (70% of their mean size), and too low in 16. Against seven measured activation energies of eliminations from silanes, halodisilanes and germanes in the gas, r²SCAN+rVV10 with zero-point terms was off by 0.18 eV on average (8%), and missed our mark on the changes between like reactions (0.28 eV off, or about 100% of their mean size). On those molecules ωB97M-V (7%) and CCSD(T) (5%) met our marks. The highest step of one atom's removal didn't predict the measured activation energies of eight whole etches of Si and SiO₂, and missed our mark. Three of those, all by halogens or their atoms, had a stage for which no path to a stable product was found, and the other five were off by 0.8 eV on average (about 80%). These checks, and any counts of repeated searches, are from calculations in our DFT code, another code. The quickest 26 of 28 steps that were searched afresh in both codes had the same sort of outcome, though in one a search found only a part of the path. Their r²SCAN+rVV10 barriers and other energies differed by a mean 0.018 eV (under 2%), and by at most 0.05 eV but for two reaction energies (0.13 and 0.28 eV), whose searches probably found different products. The other 2 weren't compared. RPBE has no dispersion term, so can put a state that dispersion binds, as it does a large adsorbed molecule, far too high. The methods' agreement is therefore also counted without it."], "members": [{"member": "HF", "note": "Its own record lists a doubt. Its path starts with one bond already parted, for which no saddle was located. The bond may stay as a dative one, so this is an addition across it. In its adsorbed complex a proton is shared or has passed to a base.", "r²SCAN+rVV10": -1.93, "HSE06-D3(BJ)": -1.78, "rev-vdW-DF2": -1.84, "RPBE": -1.16}, {"member": "H₂O", "note": "Its own record lists a doubt. The bond may stay as a dative one, so this is an addition across it.", "r²SCAN+rVV10": -1.74, "HSE06-D3(BJ)": -1.69, "rev-vdW-DF2": -1.68, "RPBE": -1.02}, {"member": "NH₃", "note": "Its own record lists a doubt. Its path starts with one bond already parted, for which no saddle was located. The bond may stay as a dative one, so this is an addition across it. In its adsorbed state a proton is shared or has passed to a base.", "r²SCAN+rVV10": -1.6, "HSE06-D3(BJ)": -1.52, "rev-vdW-DF2": -1.54, "RPBE": -0.68}, {"member": "a group of the surface", "note": "Its own record lists a doubt. Its path starts with one bond already parted, for which no saddle was located. The bond may stay as a dative one, so this is an addition across it. In its adsorbed state a proton is shared or has passed to a base.", "r²SCAN+rVV10": -0.93, "HSE06-D3(BJ)": -0.86, "rev-vdW-DF2": -0.92, "RPBE": -0.54}, {"member": "none", "note": "Its own record lists a doubt. The bond may stay as a dative one, so this is an addition across it.", "r²SCAN+rVV10": -0.95, "HSE06-D3(BJ)": -0.9, "rev-vdW-DF2": -0.9, "RPBE": -0.57}], "agreement": {"margin": 0.03, "all methods but RPBE": {"on_each_member's_sign": {"agree": 5, "disagree": 0}, "on_each_pair's_order": {"agree": 9, "disagree": 0, "too_close_to_tell": 1}}, "all methods": {"on_each_member's_sign": {"agree": 5, "disagree": 0}, "on_each_pair's_order": {"agree": 9, "disagree": 0, "too_close_to_tell": 1}}, "HSE06-D3(BJ) against r²SCAN+rVV10": {"on_each_member's_sign": {"agree": 5, "disagree": 0}, "on_each_pair's_order": {"agree": 9, "disagree": 0, "too_close_to_tell": 1}, "mean_difference": 0.08, "mean_absolute_difference_as_percent_of_the_mean_size": 5.6, "mean_absolute_difference_in_changes_between_members_as_percent_of_their_mean_size": 8.2}, "rev-vdW-DF2 against r²SCAN+rVV10": {"on_each_member's_sign": {"agree": 5, "disagree": 0}, "on_each_pair's_order": {"agree": 9, "disagree": 0, "too_close_to_tell": 1}, "mean_difference": 0.054, "mean_absolute_difference_as_percent_of_the_mean_size": 3.8, "mean_absolute_difference_in_changes_between_members_as_percent_of_their_mean_size": 6.1}, "RPBE against r²SCAN+rVV10": {"on_each_member's_sign": {"agree": 5, "disagree": 0}, "on_each_pair's_order": {"agree": 9, "disagree": 0, "too_close_to_tell": 1}, "mean_difference": 0.636, "mean_absolute_difference_as_percent_of_the_mean_size": 44.5, "mean_absolute_difference_in_changes_between_members_as_percent_of_their_mean_size": 52.3}}}]}